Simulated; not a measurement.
{"formula": "Ti2ZnGa3", "space_group": "Cmmm", "property": "relaxed structure and formation energy", "method": {"name": "r²SCAN", "program": "dft", "known_error": "On alloys and other crystals with few anions or none in our tests, it missed measured formation enthalpies by 0.05 eV per atom and volumes by 1.5% on average. Its competing phases and elements may have used any of our builds. Put on one zero, their energies agreed within 0.13 meV per atom in nine of ten, but about one magnetic run in fifty ended in another state."}, "notes": ["A learned potential took the relaxation's first steps, and DFT finished it. No distortion of lower symmetry was looked for, except any that an order of spins or orbitals brings, so the crystal may be unstable against one.", "The hull is built from a list of measured and predicted phases of these elements, in the same method. Most of those were relaxed by a learned potential and then loosely by DFT, which in a few left the potential's cell as it was.", "In our tests the cohesive energies of 22 transition metals missed by 0.4 eV per atom on average, and a compound carries its elements' errors in proportion.", "The states at the Fermi level are averaged over about 0.1 eV.", "A label such as Ga1 counts that element's sites, in the structure's order.", "The formation energy is relative to ω-Ti (lower in r²SCAN than its usual form), hcp Zn and α-Ga.", "Our list of phases has no other structure of this formula, so none was compared."], "structure": {"cell": {"a": 3.792, "b": 12.101, "c": 3.967}, "sites": [["Ti", "4i", 0, 0.3421, 0], ["Zn", "2c", 0.5, 0, 0.5], ["Ga", "2a", 0, 0, 0], ["Ga", "4j", 0, 0.1731, 0.5]], "relaxed_in": "r²SCAN", "before_relaxation": {"source": "a calculated one from the Alexandria database", "space_group": "Cmmm", "cell": {"a": 3.826, "b": 12.205, "c": 3.998}, "sites": [["Ti", "4i", 0, 0.3417, 0], ["Zn", "2c", 0.5, 0, 0.5], ["Ga", "2a", 0, 0, 0], ["Ga", "4j", 0, 0.1732, 0.5]]}}, "values": {"formation_energy_eV_per_atom": -0.466, "energy_above_hull_meV_per_atom": 0, "cohesive_energy_eV_per_atom": 3.69, "band_gap_eV": 0.0, "states_at_fermi_level_per_eV_per_atom": 0.42, "unenhanced_sommerfeld_coefficient_mJ_per_K2_per_mol_of_atoms": 0.99, "density_g_per_cm3": 6.76, "volume_Å3_per_atom": 15.17, "magnetic_order": "none", "dimensions_of_bonding": 3, "is_polar": false, "nearest_neighbours_Å": {"Ga–Ga": 2.66, "Ti–Ga": 2.69, "Zn–Ga": 2.74}, "neighbours": {"Ti": "8 Ga (2 at 2.69, 4 at 2.75 and 2 at 2.85 Å), 2 Zn at 2.75 Å and 2 Ti at 2.93 Å [cuboctahedron]", "Zn": "8 Ga (4 at 2.74 and 4 at 2.82 Å) and 4 Ti at 2.75 Å [cuboctahedron]", "Ga1": "4 Ti at 2.69 Å, 4 Zn at 2.74 Å and 4 Ga at 2.88 Å [cuboctahedron]", "Ga2": "4 Ga (2 at 2.66 and 2 at 2.88 Å), 6 Ti (4 at 2.75 and 2 at 2.85 Å) and 2 Zn at 2.82 Å [cuboctahedron]"}, "shortest_distances_of_other_pairs_Å": {"Zn–Zn": 3.79}, "lowest_mixture_of_other_formulas": [{"formula": "Ti2Ga3", "space_group": "P4/m", "share_of_atoms": 0.556, "formation_energy_eV_per_atom": -0.507, "structure_is_from": "the Materials Project"}, {"formula": "Ti2Zn3Ga3", "space_group": "Pmmm", "share_of_atoms": 0.444, "formation_energy_eV_per_atom": -0.407, "structure_is_by_analogy": true}], "energy_above_that_mixture_meV_per_atom": -4}, "notes_on_the_results": {"notes": ["The relaxed crystal is itself among the listed phases, one from Alexandria.", "No lower state came from starting with parallel or opposed spins."]}, "run_times": {"relaxation_and_ground_state": ["The learned potential PET-MAD, first guess at the structure, which DFT may not use (6 atoms): 12 s on 4 vCPUs (AMD EPYC).", "r²SCAN single point, 13 runs: from 4 s (6 atoms, 400 k-points, light settings) to 23 s (12 atoms, 200 k-points, spin-polarised, light settings) on 4 vCPUs, summing to 2.4 min.", "r²SCAN relaxation (6 atoms, 400 k-points, 6 steps): 13 s on 4 vCPUs (AMD EPYC).", "r²SCAN single point with band energies (6 atoms, 480 k-points, bands at 375 k-points): 13 s on 4 vCPUs (AMD EPYC 9R45).", "Together these used 12 vCPU-minutes."]}}